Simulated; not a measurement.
{"formula": "LaAuGa3", "space_group": "I4mm", "property": "Bader charges", "method": {"name": "r²SCAN, with Bader's analysis of the density", "program": "our DFT code", "known_error": "In our tests on over 100 crystals, our DFT code's and VASP's mean charges of an element differed by 0.01 e in the median, and by about 0.3 e at most, in perchlorates, where our DFT code's match a calculation with all the electrons."}, "notes": ["Sites are numbered by element in the order of the structure's list, and are given only where an element's atoms differ by 0.05 e or more.", "A Bader charge is not an oxidation state: in a salt it's usually smaller, and in an alloy it also counts how the atoms share the space.", "Our own script averages the atoms' charges, and gives any maximum of the density on a bond between two like atoms of a non-metal or metalloid to those atoms.", "Electrons between the atoms, as in an electride, count as an atom's unless the density has a maximum there.", "The values leave out spin–orbit coupling."], "caution": "The crystal's structure or ground state is in some doubt; see the notes after the results.", "values": {"mean_charges_e": {"La": 1.55, "Au": -1.34, "Ga": -0.07}, "charges_of_unlike_sites_e": {"Ga1": -0.28, "Ga2": 0.04}, "mean_basin_volumes_Å3": {"La": 22.8, "Au": 25.9, "Ga": 18.0}}, "structure": {"cell": {"a": 4.38, "c": 10.706}, "sites": [["La", "2a", 0, 0, 0], ["Au", "2a", 0, 0, 0.3616], ["Ga", "2a", 0, 0, 0.5962], ["Ga", "4b", 0, 0.5, 0.2365]], "relaxed_in": "r²SCAN", "starting_structure": "a calculated one from the Alexandria database"}, "ground_state": {"method": "r²SCAN", "program": "our DFT code", "energy_above_hull_meV_per_atom": 0, "magnetic_order": "none"}, "notes_on_the_results": {"notes": ["The remaining notes are on the crystal's structure and ground state.", "Learned potentials relaxed some other structures of this formula and put them higher, and DFT didn't calculate them, so one may still be lower."]}, "run_times": {"this_property": ["Our DFT code, r²SCAN single point with Bader charges (5 atoms, 864 k-points): 21 s on 4 vCPUs (AMD EPYC)."]}}